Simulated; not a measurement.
{"formula": "Ca3Ta2O8", "space_group": "Cmce", "property": "band gap", "method": {"name": "HSE06, without phonons or spin–orbit coupling, but for the values that name the coupling", "program": "dft"}, "notes": ["The change that spin–orbit coupling makes to the gap is from HSE06 made self-consistent with it."], "caution": "The crystal's structure or ground state is in some doubt; see the notes after the results.", "values": {"band_gap_eV": 6.14, "gap_type": "direct", "valence_top_at": "Γ", "conduction_bottom_at": "Γ", "least_direct_gap_eV": 6.14, "band_gap_with_spin_orbit_eV": 6.13, "least_direct_gap_with_spin_orbit_eV": 6.13}, "structure": {"cell": {"a": 6.791, "b": 12.611, "c": 9.216}, "sites": [["Ca", "4a", 0, 0, 0], ["Ca", "8e", 0.25, 0.142, 0.25], ["Ta", "8f", 0, 0.1148, 0.6179], ["O", "8f", 0, 0.0024, 0.252], ["O", "8f", 0, 0.2406, 0.7211], ["O", "16g", 0.2209, 0.114, 0.5015]], "relaxed_in": "r²SCAN", "starting_structure": "a calculated one from the Alexandria database"}, "ground_state": {"method": "r²SCAN", "program": "dft", "energy_above_hull_meV_per_atom": 95, "band_gap_eV": 5.18, "band_gap_with_spin_orbit_eV": 5.18, "magnetic_order": "none"}, "notes_on_the_results": {"notes": ["The remaining notes are on the crystal's structure and ground state.", "Another structure of this formula, one from the Materials Project in space group I4_1/a, lies 70 meV per atom below the crystal."], "on_the_method": {"known_error": "In our tests on 35 oxides of early transition metals to which it gave over 4 eV, HSE06's gap was always wider than the measured one, mostly an edge of absorption, by 1.0 eV on average."}}, "run_times": {"this_property": ["HSE06 single point with band energies (26 atoms, 18 k-points, bands at 5 k-points): 25 s on 16 vCPUs (AMD EPYC).", "HSE06 single point (26 atoms, 16 k-points): 15 s on 16 vCPUs (AMD EPYC).", "HSE06+SOC single point (26 atoms, 16 k-points): 63 s on 16 vCPUs (AMD EPYC).", "Together these used 27 vCPU-minutes."]}}